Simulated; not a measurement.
{"formula": "Bi4Ge3O12", "space_group": "I-43d", "property": "the electronic and static permittivities, Born charges and optical vibrations at Γ", "method": {"name": "a repeat of the dielectric response, starting from the crystal as relaxed in r²SCAN", "program": "VASP 6.6.1", "run_in": "r²SCAN", "the_first_calculation_was_run_in": "r²SCAN", "as_run": ["VASP calculated the response to a field from finite fields, and the vibrations at Γ from displacements in r²SCAN, for the crystal as our DFT code relaxed it."], "by_quantity": ["birefringence: r²SCAN, of the electrons alone, at long wavelengths; in size", "refractive index: r²SCAN, of the electrons alone, at long wavelengths"], "the_first_calculation_in_general": "Perturbation theory gives the electronic permittivity and Born charges, without dispersion corrections. Where it can't take the ground state's functional, the crystal is relaxed in another. Harmonic vibrations give the ions' part. Against measurements, r²SCAN's electronic permittivity was typically 5% off (HSE06's 2%), at worst 31% high or 66% low, and the top frequency 3%. Across 120 crystals, r²SCAN's static permittivity was typically 4% off below 20, and 21% above. Our DFT code gives the electrons' response and force constants. A repeat uses VASP. Our own scripts take slopes where VASP gives only forces or Berry phases, impose symmetry and sum rules, find the modes, and apply Gonze and Lee's formulas.", "caveats": ["VASP's response to a field is on a fixed k-mesh, and unlike our DFT code's has no test of its own error."]}, "notes": ["VASP calculated the response to a field from finite fields, and the vibrations at Γ from displacements in r²SCAN, for the crystal as our DFT code relaxed it.", "VASP's response to a field is on a fixed k-mesh, and unlike our DFT code's has no test of its own error."], "values": {"electronic_permittivity": 4.18, "static_permittivity": 15.4, "refractive_index": 2.046, "birefringence": 0, "lowest_optical_vibration_at_Γ_in_cm⁻¹": 48, "highest_vibration_at_Γ_without_the_longitudinal_shift_in_cm⁻¹": 824, "highest_vibration_at_Γ_with_the_longitudinal_shift_in_cm⁻¹": 825}, "structure": {"cell": {"a": 10.543}, "sites": [["Bi", "16c", 0.0865, 0.0865, 0.0865], ["Ge", "12a", 0.375, 0, 0.25], ["O", "48e", 0.0383, 0.1238, 0.6804]], "relaxed_in": "r²SCAN", "starting_structure": "a measured one from the Crystallography Open Database"}, "notes_on_the_results": {"notes": ["Electronic permittivity ε∞, with the ions held: 4.18. Well below the gap and above the vibrations, the mean gives a refractive index of 2.046.", "Born charges in e, as means over directions: Bi +4.26 (principal values +3.50, +4.64 and +4.64), Ge +3.72, O −2.35 (principal values −3.51, −2.42 and −1.12).", "Static permittivity, with the ions free and the cell held: 15.4. Of the 11.3 that the ions add to the mean, 4.70 comes from the vibration at 147 cm⁻¹ (kinetic energy 43% O, 31% Ge and 26% Bi), 1.77 from that at 358 cm⁻¹ (71% O and 27% Ge) and 1.60 from that at 177 cm⁻¹ (68% O and 28% Ge). The lowest vibration that adds 0.1 or more is at 63 cm⁻¹ (85% Bi), and adds 1.18. The polar vibrations' mean frequency, weighted by what each adds and taken over inverse squares, is 138 cm⁻¹.", "Optical vibrations at Γ, without the longitudinal shift, run from 48 to 824 cm⁻¹, and number 111. The lowest one's kinetic energy is 77% Bi and 18% O, and the highest one's 99% O. With the field that a long polar wave brings, the highest frequency in any direction is 825 cm⁻¹, and that vibration's kinetic energy is 84% O and 15% Ge."]}, "run_times": {"this_calculation": ["VASP, r²SCAN finite-field permittivity and Born charges with their ground state (38 atoms, 2×2×2 k-mesh): 76 min on 16 vCPUs (Intel Xeon).", "VASP, r²SCAN forces in one displaced cell for Γ phonons, 10 runs (38 atoms, 3×3×3 k-mesh): 11 to 24 min each on 16 vCPUs, summing to 2.5 h.", "Together these used 61 vCPU-hours."]}}